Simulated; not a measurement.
{"formula": "C5H4N2O4Zn", "space_group": "P2_1/c", "property": "electric field gradients and quadrupole couplings", "method": {"name": "r²SCAN+rVV10", "program": "dft", "known_error": "In our tests on 74 crystals, 83 quadrupole couplings of various elements lay typically 10% from the measured ones, and within 25% four times in five, though small ones can be far off."}, "notes": ["The gradients are for atoms at rest. Vzz is the tensor's principal value of largest size. A coupling is the size of eQVzz/h, for the isotope's tabulated quadrupole moment Q (Stone, IAEA, INDC(NDS)-0833, 2021). A site's number counts its element's sites in the structure's order.", "Our tests had no ²H, and no ¹⁴N in a molecule. Where water or a CH₃, NH₃ or NH₄ group turns, a measured coupling is an average, and can be far smaller.", "The remaining notes are on the crystal's structure and ground state.", "The gap in r²SCAN+rVV10 is typically 20 to 30% too narrow, by our tests."], "caution": "Some of these results are doubtful; see the notes after them.", "values": {"sites": {"Zn": {"Vzz_1e21_V_per_m2": 8.99, "asymmetry": 0.49, "isotope": "67Zn", "quadrupole_coupling_size_MHz": 26.5, "highest_NQR_line_MHz": 7.62}, "C1": {"Vzz_1e21_V_per_m2": 3.58, "asymmetry": 0.28}, "C2": {"Vzz_1e21_V_per_m2": 3.98, "asymmetry": 0.34}, "C3": {"Vzz_1e21_V_per_m2": -2.1, "asymmetry": 0.09}, "C4": {"Vzz_1e21_V_per_m2": -2.46, "asymmetry": 0.45}, "C5": {"Vzz_1e21_V_per_m2": -2.02, "asymmetry": 0.12}, "O1": {"Vzz_1e21_V_per_m2": -11.8, "asymmetry": 0.6, "isotope": "17O", "quadrupole_coupling_size_MHz": 7.3, "highest_NQR_line_MHz": 2.06}, "O2": {"Vzz_1e21_V_per_m2": -10.9, "asymmetry": 0.73, "isotope": "17O", "quadrupole_coupling_size_MHz": 6.77, "highest_NQR_line_MHz": 1.88}, "O3": {"Vzz_1e21_V_per_m2": -9.48, "asymmetry": 1.0, "isotope": "17O", "quadrupole_coupling_size_MHz": 5.87, "highest_NQR_line_MHz": 1.55}, "O4": {"Vzz_1e21_V_per_m2": -10.5, "asymmetry": 0.73, "isotope": "17O", "quadrupole_coupling_size_MHz": 6.53, "highest_NQR_line_MHz": 1.81}, "N1": {"Vzz_1e21_V_per_m2": -4.62, "asymmetry": 0.57, "Vzz_axis": "at 52° to its shortest bond (to C)", "isotope": "14N", "quadrupole_coupling_size_MHz": 2.28, "highest_NQR_line_MHz": 2.04}, "N2": {"Vzz_1e21_V_per_m2": -3.25, "asymmetry": 0.74, "Vzz_axis": "at 90° to the line to its nearest atom, an H", "isotope": "14N", "quadrupole_coupling_size_MHz": 1.61, "highest_NQR_line_MHz": 1.5}, "H1": {"Vzz_1e21_V_per_m2": 2.69, "asymmetry": 0.16, "isotope": "2H", "quadrupole_coupling_size_MHz": 0.186, "highest_NQR_line_MHz": 0.147}, "H2": {"Vzz_1e21_V_per_m2": 2.98, "asymmetry": 0.1, "isotope": "2H", "quadrupole_coupling_size_MHz": 0.206, "highest_NQR_line_MHz": 0.16}, "H3": {"Vzz_1e21_V_per_m2": 2.94, "asymmetry": 0.11, "isotope": "2H", "quadrupole_coupling_size_MHz": 0.203, "highest_NQR_line_MHz": 0.158}, "H4": {"Vzz_1e21_V_per_m2": 2.92, "asymmetry": 0.08, "isotope": "2H", "quadrupole_coupling_size_MHz": 0.202, "highest_NQR_line_MHz": 0.156}}}, "structure": {"cell": {"a": 8.361, "b": 9.301, "c": 8.092, "beta": 93.36}, "sites": [["Zn", "4e", 0.123, 0.2411, 0.3766], ["C", "4e", 0.0233, 0.0185, 0.0925], ["C", "4e", 0.0856, 0.53, 0.0151], ["C", "4e", 0.4087, 0.0642, 0.8044], ["C", "4e", 0.4278, 0.5688, 0.6845], ["C", "4e", 0.4766, 0.2311, 0.4148], ["O", "4e", 0.0066, 0.0748, 0.802], ["O", "4e", 0.0883, 0.1386, 0.1214], ["O", "4e", 0.0977, 0.655, 0.0744], ["O", "4e", 0.2, 0.0485, 0.4805], ["N", "4e", 0.35, 0.3095, 0.3655], ["N", "4e", 0.3876, 0.699, 0.6141], ["H", "4e", 0.2751, 0.7432, 0.5941], ["H", "4e", 0.3297, 0.5192, 0.2564], ["H", "4e", 0.3386, 0.493, 0.7193], ["H", "4e", 0.4725, 0.1264, 0.4711]], "relaxed_in": "r²SCAN+rVV10", "starting_structure": "a measured one from the Crystallography Open Database"}, "ground_state": {"method": "r²SCAN+rVV10", "program": "dft", "energy_above_hull_meV_per_atom": 146, "magnetic_order": "none"}, "notes_on_the_results": {"notes": ["By Löwdin's projections, N1's p orbital along the axis of Vzz holds 1.55 electrons, and the two across it 1.24 each on average; N2's p orbital along the axis of Vzz holds 1.46 electrons, and the two across it 1.26 each on average. These counts move charge from anions to cations, so they compare only between sites with like neighbours, and to about 0.03 electron. In our tests such counts followed large changes of a gradient, but not always those of about 10%.", "Where the asymmetry is near 1, Vzz's sign and axis say little."]}, "run_times": {"this_property": ["r²SCAN+rVV10 single point with electric field gradients (64 atoms, 72 k-points): 25 s on 16 vCPUs (AMD EPYC).", "r²SCAN+rVV10 single point (64 atoms, 72 k-points): 45 s on 16 vCPUs (AMD EPYC).", "Together these used 19 vCPU-minutes."]}}